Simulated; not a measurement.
{"step": "Mo(OH)Cl4* → MoCl4* + OH*", "face": "β-Mo₂N(001)", "about": "Part of a network of reactions for the thermal atomic layer deposition of Mo2N on itself. The slab was cut from the crystal at rev-vdW-DF2's lattice (a = 4.244, c = 7.987 Å), and is 10.3 Å thick, with its lowest 67% of atoms held and Mo and N outermost. In rev-vdW-DF2 it had the lowest surface energy of 12 endings with the film's own formula, of 8 low-index faces that aren't polar, each in its smallest cell. In rev-vdW-DF2's tests of this slab with Cl, CO and an adatom, a finer k-mesh than the energies' moved an energy of adsorption by up to 0.03 eV (1.3%), a wider cell (where the site was the same) by 0.01 eV (0.4%), and more held layers by 0.01 eV (0.6%), where the percentages are of those energies' mean size. In rev-vdW-DF2 3.5% of the bulk crystal's phonon modes are imaginary, down to 125i cm⁻¹, so it may distort, though this slab didn't. By that functional's static energies this ending would take up more N wherever the film is stable, so a lone fragment here binds to a face that would probably be partly covered. Vibrations are taken on a rigid slab, so by the reduced mass the stretch of a bond to one of its N, other than H's, can be a quarter or more too low. The film is taken to be this form of the crystal, though it may grow in another, or be amorphous.", "method": "Plane-wave PAW DFT in our DFT code. rev-vdW-DF2 made the structures and vibrations, from starts that learned potentials proposed, and r²SCAN+rVV10, optB88-vdW and RPBE are single points on those structures. optB88-vdW is close kin to rev-vdW-DF2, so their agreement shows little, and RPBE has no dispersion, so it binds large fragments too weakly. A star marks what is adsorbed. Each fragment is alone in its cell on a clean face, where a film that grows is crowded and rough. Energies are electronic, with no zero-point energy unless they say so. The slab is Mo72N36, with its lowest 72 atoms held, in a cell of 1.08 nm² by 27.5 Å, with a dipole correction. Its k-mesh is 2×2 shifted for structures and 3×3 shifted for energies, which are extrapolated from a Gaussian smearing of 0.2 eV. Each energy had a search for lower electronic states. rev-vdW-DF2's also tested for a magnet, and the other methods have spin only where it found one. Wavenumbers are with the slab held still, so by the reduced mass the stretch of a bond to one of its atoms is too low, by up to about half where that atom is much the lighter. Reactants and products are each at their lowest found, and apart, from runs that aren't among those timed here. For a metal complex that any cycle doses, a whole silane, H2, O2, O3 and N2O, that is only among the forms in which it lands from the gas. Atoms count as bonded within 1.22 times the sum of their covalent radii plus 0.1 Å, and hollows of different stacking aren't told apart.", "search": "The learned potential PET-MAD began 18 scans and 40 guesses with the bonds half made, and refined the lowest, which it also tried at 24 other places. Another learned potential climbed from 32 copies of the lowest tops. DFT tried 3 of the lowest paths, and a lower one may exist. Moves between sites and conformers are taken to be faster than the step. One calculator jumped between all these structures, which is the likely cause of any warning on its trajectory's energy.", "known_errors": ["Against 15 barriers of small molecules on Ru, Rh, Ir and NiAl, derived from measurements (three are those of functionals that match molecular beams, one of them RPBE), the mean absolute error was 0.41 eV (46% of the mean size) in rev-vdW-DF2, 0.50 (55%) in r²SCAN+rVV10, 0.35 (39%) in optB88-vdW and 0.16 (18%) in RPBE. On average rev-vdW-DF2 put the 7 from the gas 0.56 eV (77%) too low, the 5 splittings on the surface 0.29 eV (31%) too low and the 3 recombinations 0.28 eV (22%) too high. In rev-vdW-DF2, 29 differences between them of over 0.2 eV (0.87 on average) were 58% off, and 86% had the right sign. So rev-vdW-DF2 missed our pass mark (0.2 eV and 25%, with differences under 50% off and 85% right in sign). RPBE met it. Trends between faces are barely tested. No measured case had a halogen, a precursor or a large ligand, or was on Mo or a silicide.", "In all 26 whole reactions that were checked against tabulated enthalpies (of metal halides, carbonyls and RuO₄), all four methods put the way from the gaseous precursor to the film too far uphill, by a mean 1.6 to 1.9 eV a molecule (47% to 57% of the mean size). Their spread doesn't show this error, and how it's shared among the steps is unknown.", "A random 162 steps were searched again on PET-MAD alone, about three times as hard and from another seed. In rev-vdW-DF2 its top was over 0.1 eV lower (about 14% of a typical barrier) in 24, and that much higher in 11. Only 10 of the lower ones were converged saddles that lead to the products, and those were at most 0.5 eV lower.", "As a test of the program alone, VASP made r²SCAN+rVV10 single points on the same structures for 1099 steps of smaller fragments without spin. Its barriers differed from our DFT code's by a mean 0.004 eV (0.6% of their mean size), and by at most 0.03."], "outcome": "The top is a saddle that was converged on DFT's forces, with a negative curvature along its mode. DFT relaxations from its two sides gave the structures before and after it. Those could stop at 0.05 eV/Å, so either may be a shelf and no true minimum.", "top_above_the_reactants_eV": {"rev-vdW-DF2": 0.87, "r²SCAN+rVV10": 0.97, "optB88-vdW": 0.82, "RPBE": 0.92, "range": "0.15 eV, 17% of their mean size (0.15 eV without RPBE)"}, "reaction_energy_eV": {"rev-vdW-DF2": -0.25, "r²SCAN+rVV10": -0.37, "optB88-vdW": -0.42, "RPBE": -0.11, "range": "0.31 eV, 108% of their mean size (0.17 eV without RPBE)", "signs": "agree"}, "rates": {"about": "By transition-state theory, at kT/h over the highest in free energy of the top and the two sides, with no tunnelling, diffusion or count of equivalent paths. Where two fragments meet, a constant is per site, and is to be multiplied by both coverages. The adsorbate's atoms vibrate harmonically on a rigid slab, with imaginary modes and those under 50 cm⁻¹ raised to that, which understates the entropy of what is loosely bound.", "°C": [200, 300, 400], "forward": {"rev-vdW-DF2_zero_point_change_to_the_top_eV": -0.02, "rev-vdW-DF2_prefactor_over_the_top_at_300_°C_per_s": "8.4e+12", "log10_rate_constant_per_s": {"rev-vdW-DF2": [3.9, 5.5, 6.6], "r²SCAN+rVV10": [2.8, 4.6, 5.9], "optB88-vdW": [4.4, 5.9, 7.0], "RPBE": [3.3, 5.0, 6.2], "range": [1.6, 1.3, 1.1], "range_without_RPBE": [1.6, 1.3, 1.1]}}, "backward": {"rev-vdW-DF2_zero_point_change_to_the_top_eV": 0.0, "rev-vdW-DF2_prefactor_over_the_top_at_300_°C_per_s": "3.9e+12", "log10_rate_constant_per_s": {"rev-vdW-DF2": [0.7, 2.7, 4.2], "r²SCAN+rVV10": [-1.7, 0.8, 2.6], "optB88-vdW": [-0.6, 1.7, 3.3], "RPBE": [1.6, 3.5, 4.9], "range": [3.3, 2.7, 2.3], "range_without_RPBE": [2.4, 1.9, 1.6]}}}, "in_rev-vdW-DF2": {"apart": {"Mo(OH)Cl4*": "Mo to 4 Mo; Cl to 1 Mo (×3); O to 1 Mo", "MoCl4*": "Mo to 1 Mo; Cl to 1 Mo (×4)", "OH*": "O to 2 Mo"}, "along_the_path": {"before": {"eV_against_the_top_on_the_structures_mesh": -0.85, "parting_Mo1–O6_Å": 2.06, "bonded": "Mo to 4 Mo; Cl to 1 Mo (×3); O to 1 Mo"}, "top": {"eV_against_the_top_on_the_structures_mesh": 0.0, "parting_Mo1–O6_Å": 2.57, "bonded": "Mo to 4 Mo; Cl to 1 Mo (×3); O to 2 Mo"}, "after": {"eV_against_the_top_on_the_structures_mesh": -0.52, "parting_Mo1–O6_Å": 3.38, "bonded": "Mo to 4 Mo; Cl to 1 Mo (×3); O to 2 Mo"}}, "at_the_top": {"bonds_to_the_slab_Å": {"Mo1–Mo(s)": [2.61, 2.88, 3.04, 3.29], "Cl2–Mo(s)": [2.43], "Cl3–Mo(s)": [2.46], "Cl5–Mo(s)": [2.43], "O6–Mo(s)": [2.12, 2.46]}, "own_bonds_Å": {"Mo1–Cl2": 2.43, "Mo1–Cl3": 2.44, "Mo1–Cl4": 2.36, "Mo1–Cl5": 2.47, "O6–H7": 0.98}, "bader_charge_e": -1.51, "bader_charges_e": {"Mo1": 1.18, "Cl2": -0.53, "Cl3": -0.52, "Cl4": -0.53, "Cl5": -0.54, "O6": -1.13, "H7": 0.55}, "work_function_eV": {"clean": 4.15, "with_it": 5.26}, "d_band_centre_of_the_bonded_atoms_when_clean_eV": -0.31, "moment_of_the_cell_μB": 0.39, "largest_move_of_a_slab_atom_Å": 0.36, "wavenumbers_cm-1": "169i 57 62 99 103 130 149 153 171 209 228 235 245 261 282 296 334 443 553 806 3602", "structure_Å": "Mo1 0.00 0.00 1.84; Cl2 -1.55 1.85 2.13; Cl3 1.81 1.59 2.23; Cl4 -0.58 -0.60 4.04; Cl5 1.84 -1.62 2.20; O6 -2.19 -1.29 1.50; H7 -2.07 -2.04 2.12; Mo(s) -1.00 -1.21 -0.24; Mo(s) 1.93 1.68 -0.22; Mo(s) -0.96 1.77 -0.23; Mo(s) 1.87 -1.26 -0.21; Mo(s) -3.93 -1.32 -0.23"}}, "doubts": ["Some of these results are doubtful; see the notes after them."], "notes_on_the_results": {"doubts": ["Mo(OH)Cl4* has a moment in r²SCAN+rVV10 that differs from rev-vdW-DF2's by over 2 μB, so that energy may include the slab's own magnetism.", "MoCl4* has a moment in r²SCAN+rVV10 that differs from rev-vdW-DF2's by over 2 μB, so that energy may include the slab's own magnetism.", "The top has a moment in r²SCAN+rVV10 that differs from rev-vdW-DF2's by over 2 μB, so that energy may include the slab's own magnetism."]}, "run_times": ["a search for a fragment's poses with the learned potential PET-MAD (115 atoms): 1,332 s on 16 vCPUs (Intel Xeon).", "a search for a step's saddles with the learned potential PET-MAD (115 atoms): 1,889 s on 16 vCPUs (AMD EPYC).", "rev-vdW-DF2 search for a saddle and its ends in our DFT code, with the learned potential PET-MAD choosing the steps (115 atoms): 7,854 s on 16 vCPUs (Intel Xeon).", "rev-vdW-DF2 relaxation of a slab in our DFT code (108 atoms): 56 s on 16 vCPUs (AMD EPYC).", "rev-vdW-DF2 single point on a slab in our DFT code, with a search for lower electronic states, 2 runs (108 atoms): 31 to 1,487 s each on 16 vCPUs (AMD EPYC, Intel Xeon).", "r²SCAN+rVV10 single point on a slab in our DFT code, with a search for lower electronic states (108 atoms): 227 s on 16 vCPUs (AMD EPYC).", "optB88-vdW single point on a slab in our DFT code, with a search for lower electronic states (108 atoms): 95 s on 16 vCPUs (Intel Xeon).", "RPBE single point on a slab in our DFT code, with a search for lower electronic states (108 atoms): 122 s on 16 vCPUs (Intel Xeon).", "searches for saddles and their ends with a learned potential, and not DFT (115 atoms): 37 s on one shared H100.", "rev-vdW-DF2 single point on a slab in our DFT code, with a search for lower electronic states (115 atoms): 859 s on 32 vCPUs (AMD EPYC).", "r²SCAN+rVV10 single point on a slab in our DFT code, with a search for lower electronic states (115 atoms): 902 s on 32 vCPUs (AMD EPYC).", "optB88-vdW single point on a slab in our DFT code, with a search for lower electronic states (115 atoms): 259 s on 32 vCPUs (AMD EPYC).", "RPBE single point on a slab in our DFT code, with a search for lower electronic states (115 atoms): 210 s on 32 vCPUs (AMD EPYC).", "rev-vdW-DF2 force constants of an adsorbate by finite differences in our DFT code, 2 runs (115 atoms): 714 to 2,784 s each on 16 vCPUs (AMD EPYC, Intel Xeon)."]}